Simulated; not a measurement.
{"material": "Sb on diamond(110)", "family": "contacts to diamond", "design": {"semiconductor": "diamond", "face": "(110)", "contact": "Sb", "termination": null}, "name": "Sb on diamond(110)", "semiconductor": "diamond", "semiconductor_face": "(110)", "contact": "Sb", "contact_structure": "arsenic type", "contact_space_group": "R-3m", "spin": "none, so any magnetic order is left out", "terminating_element": null, "segregated_element": null, "method": "Periodic cells of alternating semiconductor and contact, each with two interfaces and its own orientation of the contact, which takes the strain. The learned potential PET-MAD chose each cell's endings and arrangement. Our DFT code then relaxed all but the semiconductor's middle in r²SCAN (PAW, 480 eV). A barrier joins r²SCAN's Fermi level to the bulk's HSE06 band edges through the electrostatic potential in that middle, with spin–orbit coupling in the valence edge. It and the interface energy are means of the cell's two interfaces. The interface energy is against the bulk semiconductor and the strained contact, whose strain energy is the learned potential's, at the chemical potentials given, which are in the middle of any range that is left free, and against the pure element for any added atoms. That with no reservoir has each cell at the potentials that favour it least, of those that the two crystals allow. A relaxation has settled once its forces are under 0.12 eV/Å and the next step promises under 0.03 eV, or once they are under 0.35 eV/Å and two steps have gained under 0.03 eV.", "check_against_measurements": {"summary": "This method failed its comparison with measurements on such contacts. Against published hole barriers of 38 contacts on bare or terminated diamond, it was 0.62 eV off (root mean square), and 0.31 eV too high on average. The difference between two contacts or terminations was 0.66 eV off, which ties with the 0.67 eV of predicting none. Compounds and interface energies are unchecked. That comparison came before terminated faces were made to keep their order, and a rerun of most of those cases was no better. The calculated gap is 5.30 eV, against a measured 5.47 (as quoted by Baumann and Nemanich, Journal of Applied Physics 83, 2072, 1998). So these values are this method's, and aren't known to be a real contact's.", "properties": {}}, "notes": ["with one cell, the barrier is that of the arrangement found, and another search could give a different one", "every interface is clean and at 0 K; the search lets the outer 3 to 4 Å of each crystal mix, which for a reactive metal can take up most or all of the contact, as that may be only 11 Å thick", "the search is short and can miss the lowest arrangement, and the barriers have no image lowering or band bending", "the k-mesh is shifted to leave out the zone's centre, so states at a band's very edge aren't sampled; a negative barrier means that the Fermi level lies in the band, and its size is rough", "VASP supplied the band edges' small steps from the k-mesh to the true extrema, and the spin–orbit shift"], "electron_barrier_eV": 4.32, "hole_barrier_eV": 0.98, "hse06_band_gap_eV": 5.3, "interface_energy_J_per_m2": 3.54, "interface_energy_with_no_reservoir_J_per_m2": 3.54, "values_are": "means over the cells", "cells_without_a_result": 0, "barrier_standard_error_eV": 0.14, "barrier_standard_error_is": "from the 0.14 eV by which such a contact's cells usually scatter", "chemical_potentials_against_the_elements_eV": {"C": 0.0, "Sb": 0.0}, "cells": [{"contact_face": "(01-12)", "contact_strains_percent": [-5.3, -5.3], "area_angstrom2": 53.8, "formula": "C144Sb26", "electron_barrier_eV": 4.32, "hole_barrier_eV": 0.98, "interface_energy_J_per_m2": 3.54, "k_mesh": [6, 2, 1], "largest_force_eV_per_angstrom": 0.076, "relaxation_settled": true, "thickest_mixed_layer_angstrom": 0.0, "contact_atoms": 26, "contact_atoms_over_3.6_angstrom_from_the_semiconductors": 18, "structure_from_the_learned_potential": {"lattice_angstrom": [[2.518, 3.561, 0.0], [-10.071, 7.121, 0.0], [3.219, -0.848, 31.626]], "species": ["Sb", "Sb", "Sb", "Sb", "C", "C", "C", "C", "C", "C", "C", "C", "C", "C", "C", "C", "C", "C", "C", "C", "C", "C", "C", "C", "C", "C", "C", "C", "C", "C", "C", "C", "C", "C", "C", "C", "C", "C", "C", "C", "C", "C", "C", "C", "C", "C", "C", "C", "C", "C", "C", "C", "C", "C", "C", "C", "C", "C", "C", "C", "C", "C", "C", "C", "C", "C", "C", "C", "C", "C", "C", "C", "C", "C", "C", "C", "C", "C", "C", "C", "C", "C", "C", "C", "C", "C", "C", "C", "C", "C", "C", "C", "C", "C", "C", "C", "C", "C", "C", "C", "C", "C", "C", "C", "C", "C", "C", "C", "C", "C", "C", "C", "C", "C", "C", "C", "C", "C", "C", "C", "C", "C", "C", "C", "C", "C", "C", "C", "C", "C", "C", "C", "C", "C", "C", "C", "C", "C", "C", "C", "C", "C", "C", "C", "C", "C", "C", "C", "Sb", "Sb", "Sb", "Sb", "Sb", "Sb", "Sb", "Sb", "Sb", "Sb", "Sb", "Sb", "Sb", "Sb", "Sb", "Sb", "Sb", "Sb", "Sb", "Sb", "Sb", "Sb"], "cartesian_positions_angstrom": [[-0.007, 4.165, -8.49], [-5.036, 7.731, -8.475], [-8.816, 7.407, -8.48], [-3.758, 3.845, -8.483], [-7.495, 9.737, -6.953], [-1.319, 1.834, -6.958], [-2.459, 6.18, -6.954], [-6.352, 5.394, -6.951], [1.268, 1.815, -6.947], [-3.763, 5.376, -6.949], [-0.013, 2.636, -6.949], [-5.046, 6.193, -6.944], [-1.22, 5.313, -6.852], [-6.253, 8.873, -6.85], [-2.561, 2.697, -6.853], [-7.595, 6.258, -6.852], [-10.058, 7.128, -5.698], [1.246, 4.445, -5.701], [-3.79, 8.003, -5.696], [-5.021, 3.569, -5.699], [-8.808, 8.034, -5.66], [-0.005, 3.538, -5.664], [-3.771, 4.474, -5.662], [-5.041, 7.099, -5.66], [-6.287, 7.985, -5.64], [-1.251, 4.425, -5.643], [-2.525, 3.586, -5.644], [-7.562, 7.147, -5.642], [-7.552, 9.795, -4.414], [-1.262, 1.776, -4.415], [-6.296, 5.336, -4.414], [-2.515, 6.236, -4.415], [0.0, 2.663, -4.405], [1.256, 1.788, -4.405], [-5.035, 6.223, -4.404], [-3.777, 5.349, -4.405], [-6.29, 8.903, -4.397], [-7.555, 6.231, -4.398], [-2.522, 2.67, -4.399], [-1.256, 5.341, -4.398], [-7.553, 7.121, -3.147], [-6.294, 8.011, -3.147], [-2.518, 7.121, -3.147], [-3.777, 4.451, -3.147], [-5.036, 7.121, -3.147], [-3.777, 8.011, -3.147], [-2.518, 3.561, -3.147], [-1.259, 4.451, -3.147], [-7.553, 10.682, -3.147], [-8.812, 8.011, -3.147], [0.0, 3.561, -3.147], [-1.259, 0.89, -3.147], [-6.294, 8.902, -1.888], [-7.553, 6.231, -1.888], [-3.777, 5.341, -1.888], [-2.518, 6.231, -1.888], [-6.294, 5.341, -1.888], [-5.036, 6.231, -1.888], [-1.259, 5.341, -1.888], [-2.518, 2.67, -1.888], [-8.812, 8.902, -1.888], [-7.553, 9.792, -1.888], [-1.259, 1.78, -1.888], [0.0, 2.67, -1.888], [-7.553, 7.121, -0.629], [-6.294, 8.011, -0.629], [-2.518, 7.121, -0.629], [-3.777, 4.451, -0.629], [-5.036, 7.121, -0.629], [-3.777, 8.011, -0.629], [-2.518, 3.561, -0.629], [-1.259, 4.451, -0.629], [-7.553, 10.682, -0.629], [-8.812, 8.011, -0.629], [0.0, 3.561, -0.629], [1.259, 4.451, -0.629], [-6.294, 8.902, 0.629], [-7.553, 6.231, 0.629], [-3.777, 5.341, 0.629], [-2.518, 6.231, 0.629], [-6.294, 5.341, 0.629], [-5.036, 6.231, 0.629], [-1.259, 5.341, 0.629], [-2.518, 2.67, 0.629], [-8.812, 8.902, 0.629], [-7.553, 9.792, 0.629], [-1.259, 1.78, 0.629], [0.0, 2.67, 0.629], [-7.553, 7.121, 1.888], [-6.294, 8.011, 1.888], [-2.518, 7.121, 1.888], [-3.777, 4.451, 1.888], [-5.036, 7.121, 1.888], [-3.777, 8.011, 1.888], [-2.518, 3.561, 1.888], [-1.259, 4.451, 1.888], [-7.553, 10.682, 1.888], [-8.812, 8.011, 1.888], [0.0, 3.561, 1.888], [1.259, 4.451, 1.888], [-6.294, 8.902, 3.147], [-7.553, 6.231, 3.147], [-3.777, 5.341, 3.147], [-2.518, 6.231, 3.147], [-6.294, 5.341, 3.147], [-5.036, 6.231, 3.147], [-1.259, 5.341, 3.147], [-2.518, 2.67, 3.147], [-8.812, 8.902, 3.147], [-7.553, 9.792, 3.147], [-1.259, 1.78, 3.147], [0.0, 2.67, 3.147], [-3.782, 4.448, 4.396], [-5.034, 3.561, 4.4], [-8.816, 8.012, 4.397], [0.002, 0.001, 4.397], [-5.04, 7.131, 4.403], [-1.26, 4.445, 4.405], [-0.004, 3.569, 4.404], [-6.297, 8.005, 4.406], [-2.52, 3.556, 4.415], [-6.294, 4.454, 4.415], [-7.557, 7.117, 4.415], [-1.259, 0.894, 4.414], [-3.789, 5.365, 5.642], [-2.516, 6.206, 5.643], [1.249, 1.808, 5.642], [-7.548, 9.768, 5.642], [-5.034, 6.256, 5.66], [-1.268, 5.321, 5.662], [-6.302, 8.881, 5.663], [0.003, 2.694, 5.659], [-2.534, 2.666, 5.7], [-6.283, 5.347, 5.698], [-7.567, 6.224, 5.7], [-1.249, 1.788, 5.7], [-3.825, 4.478, 6.85], [-4.999, 3.531, 6.856], [-10.03, 7.094, 6.852], [-8.856, 8.044, 6.853], [-6.308, 7.977, 6.948], [-5.027, 7.155, 6.948], [-1.272, 4.42, 6.948], [-6.24, 4.397, 6.952], [0.005, 3.593, 6.947], [-7.616, 7.179, 6.953], [-2.58, 3.621, 6.952], [1.313, 4.394, 6.955], [-6.312, 9.52, 8.489], [-1.258, 5.959, 8.486], [-5.034, 5.615, 8.485], [-0.003, 2.059, 8.486], [-8.283, 8.241, 12.586], [-1.586, 3.509, 12.51], [-4.948, 5.881, 12.648], [-5.494, 8.641, 12.778], [1.214, 3.891, 12.685], [-2.155, 6.272, 12.719], [1.304, 4.011, 15.702], [-2.05, 6.385, 15.718], [-5.414, 8.761, 15.78], [-8.443, 8.028, 15.666], [-1.726, 3.28, 15.613], [-5.095, 5.655, 15.692], [-1.637, 3.417, 18.622], [-4.988, 5.798, 18.708], [-8.348, 8.176, 18.686], [1.152, 3.813, 18.799], [-2.204, 6.178, 18.77], [-5.561, 8.559, 18.909]]}, "structure_relaxed_in_r2scan": {"lattice_angstrom": [[2.518, 3.561, 0.0], [-10.071, 7.121, 0.0], [2.955, -1.264, 30.83]], "species": ["Sb", "Sb", "Sb", "Sb", "C", "C", "C", "C", "C", "C", "C", "C", "C", "C", "C", "C", "C", "C", "C", "C", "C", "C", "C", "C", "C", "C", "C", "C", "C", "C", "C", "C", "C", "C", "C", "C", "C", "C", "C", "C", "C", "C", "C", "C", "C", "C", "C", "C", "C", "C", "C", "C", "C", "C", "C", "C", "C", "C", "C", "C", "C", "C", "C", "C", "C", "C", "C", "C", "C", "C", "C", "C", "C", "C", "C", "C", "C", "C", "C", "C", "C", "C", "C", "C", "C", "C", "C", "C", "C", "C", "C", "C", "C", "C", "C", "C", "C", "C", "C", "C", "C", "C", "C", "C", "C", "C", "C", "C", "C", "C", "C", "C", "C", "C", "C", "C", "C", "C", "C", "C", "C", "C", "C", "C", "C", "C", "C", "C", "C", "C", "C", "C", "C", "C", "C", "C", "C", "C", "C", "C", "C", "C", "C", "C", "C", "C", "C", "C", "Sb", "Sb", "Sb", "Sb", "Sb", "Sb", "Sb", "Sb", "Sb", "Sb", "Sb", "Sb", "Sb", "Sb", "Sb", "Sb", "Sb", "Sb", "Sb", "Sb", "Sb", "Sb"], "cartesian_positions_angstrom": [[0.007, 4.202, -8.486], [-5.031, 7.764, -8.472], [-8.826, 7.366, -8.473], [-3.772, 3.803, -8.482], [-7.5, 9.734, -6.954], [-1.313, 1.831, -6.958], [-2.461, 6.174, -6.958], [-6.348, 5.395, -6.954], [1.267, 1.81, -6.955], [-3.764, 5.368, -6.96], [-0.012, 2.641, -6.958], [-5.044, 6.199, -6.956], [-1.217, 5.308, -6.856], [-6.255, 8.87, -6.851], [-2.556, 2.697, -6.855], [-7.593, 6.261, -6.853], [-10.061, 7.125, -5.698], [1.246, 4.445, -5.699], [-3.785, 8.005, -5.699], [-5.022, 3.562, -5.702], [-8.81, 8.031, -5.663], [-0.003, 3.538, -5.665], [-3.773, 4.471, -5.665], [-5.037, 7.1, -5.663], [-6.286, 7.985, -5.643], [-1.251, 4.424, -5.646], [-2.526, 3.583, -5.647], [-7.562, 7.144, -5.644], [-7.554, 9.795, -4.414], [-1.26, 1.776, -4.416], [-6.294, 5.337, -4.415], [-2.516, 6.234, -4.415], [0.002, 2.664, -4.406], [1.256, 1.786, -4.406], [-5.032, 6.223, -4.405], [-3.777, 5.347, -4.407], [-6.292, 8.901, -4.398], [-7.556, 6.23, -4.397], [-2.521, 2.671, -4.399], [-1.255, 5.339, -4.4], [-7.553, 7.121, -3.147], [-6.294, 8.011, -3.147], [-2.518, 7.121, -3.147], [-3.777, 4.451, -3.147], [-5.036, 7.121, -3.147], [-3.777, 8.011, -3.147], [-2.518, 3.561, -3.147], [-1.259, 4.451, -3.147], [-7.553, 10.682, -3.147], [-8.812, 8.011, -3.147], [0.0, 3.561, -3.147], [-1.259, 0.89, -3.147], [-6.294, 8.902, -1.888], [-7.553, 6.231, -1.888], [-3.777, 5.341, -1.888], [-2.518, 6.231, -1.888], [-6.294, 5.341, -1.888], [-5.036, 6.231, -1.888], [-1.259, 5.341, -1.888], [-2.518, 2.67, -1.888], [-8.812, 8.902, -1.888], [-7.553, 9.792, -1.888], [-1.259, 1.78, -1.888], [0.0, 2.67, -1.888], [-7.553, 7.121, -0.629], [-6.294, 8.011, -0.629], [-2.518, 7.121, -0.629], [-3.777, 4.451, -0.629], [-5.036, 7.121, -0.629], [-3.777, 8.011, -0.629], [-2.518, 3.561, -0.629], [-1.259, 4.451, -0.629], [-7.553, 10.682, -0.629], [-8.812, 8.011, -0.629], [0.0, 3.561, -0.629], [1.259, 4.451, -0.629], [-6.294, 8.902, 0.629], [-7.553, 6.231, 0.629], [-3.777, 5.341, 0.629], [-2.518, 6.231, 0.629], [-6.294, 5.341, 0.629], [-5.036, 6.231, 0.629], [-1.259, 5.341, 0.629], [-2.518, 2.67, 0.629], [-8.812, 8.902, 0.629], [-7.553, 9.792, 0.629], [-1.259, 1.78, 0.629], [0.0, 2.67, 0.629], [-7.553, 7.121, 1.888], [-6.294, 8.011, 1.888], [-2.518, 7.121, 1.888], [-3.777, 4.451, 1.888], [-5.036, 7.121, 1.888], [-3.777, 8.011, 1.888], [-2.518, 3.561, 1.888], [-1.259, 4.451, 1.888], [-7.553, 10.682, 1.888], [-8.812, 8.011, 1.888], [0.0, 3.561, 1.888], [1.259, 4.451, 1.888], [-6.294, 8.902, 3.147], [-7.553, 6.231, 3.147], [-3.777, 5.341, 3.147], [-2.518, 6.231, 3.147], [-6.294, 5.341, 3.147], [-5.036, 6.231, 3.147], [-1.259, 5.341, 3.147], [-2.518, 2.67, 3.147], [-8.812, 8.902, 3.147], [-7.553, 9.792, 3.147], [-1.259, 1.78, 3.147], [0.0, 2.67, 3.147], [-3.78, 4.451, 4.399], [-5.032, 3.56, 4.4], [-8.815, 8.012, 4.4], [0.003, -0.001, 4.4], [-5.038, 7.128, 4.407], [-1.256, 4.445, 4.407], [-0.002, 3.567, 4.406], [-6.292, 8.005, 4.407], [-2.518, 3.557, 4.416], [-6.294, 4.454, 4.416], [-7.554, 7.117, 4.416], [-1.258, 0.894, 4.416], [-3.785, 5.366, 5.646], [-2.508, 6.206, 5.647], [1.25, 1.805, 5.647], [-7.545, 9.768, 5.647], [-5.033, 6.252, 5.665], [-1.26, 5.32, 5.665], [-6.297, 8.88, 5.666], [0.003, 2.692, 5.666], [-2.527, 2.666, 5.7], [-6.284, 5.345, 5.701], [-7.564, 6.226, 5.701], [-1.247, 1.784, 5.701], [-3.817, 4.482, 6.855], [-4.995, 3.53, 6.856], [-10.032, 7.092, 6.856], [-8.854, 8.042, 6.857], [-6.306, 7.982, 6.961], [-5.025, 7.152, 6.96], [-1.27, 4.421, 6.959], [-6.239, 4.396, 6.958], [0.01, 3.59, 6.96], [-7.61, 7.176, 6.958], [-2.574, 3.616, 6.957], [1.313, 4.397, 6.958], [-6.295, 9.547, 8.484], [-1.25, 5.985, 8.481], [-5.038, 5.586, 8.479], [-0.005, 2.027, 8.485], [-8.276, 8.277, 12.358], [-1.553, 3.51, 12.38], [-4.943, 5.898, 12.57], [-5.508, 8.652, 12.629], [1.227, 3.896, 12.66], [-2.152, 6.256, 12.502], [1.318, 4.034, 15.605], [-2.037, 6.407, 15.472], [-5.408, 8.789, 15.597], [-8.442, 8.051, 15.471], [-1.717, 3.292, 15.438], [-5.089, 5.672, 15.54], [-1.625, 3.43, 18.387], [-4.973, 5.816, 18.5], [-8.353, 8.189, 18.419], [1.145, 3.814, 18.715], [-2.187, 6.185, 18.439], [-5.562, 8.568, 18.629]]}}], "run_times": ["structure search with the learned potential PET-MAD (170 atoms): 621 s on 16 vCPUs (Intel Xeon).", "r²SCAN relaxation in our DFT code (170 atoms): 410 s on 16 vCPUs (AMD EPYC).", "r²SCAN single point in our DFT code (170 atoms): 190 s on 16 vCPUs (AMD EPYC)."]}